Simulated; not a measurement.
{"material": "ZrRh₃ on 4H-SiC(0001)", "family": "contacts to silicon carbide", "design": {"semiconductor": "4H-SiC", "face": "(0001)", "contact": "ZrRh3"}, "name": "ZrRh₃ on 4H-SiC(0001)", "semiconductor": "4H-SiC", "semiconductor_face": "(0001)", "contact": "ZrRh3", "contact_structure": "relaxed from COD 1539035", "contact_space_group": "Pm-3m", "spin": "none, so any magnetic order is left out", "terminating_element": null, "segregated_element": null, "method": "Periodic cells of alternating semiconductor and contact, each with two interfaces and its own orientation of the contact, which takes the strain. The learned potential PET-MAD chose each cell's endings and arrangement. Our DFT code then relaxed all but the semiconductor's middle in r²SCAN (PAW, 480 eV). A barrier joins r²SCAN's Fermi level to the bulk's HSE06 band edges through the electrostatic potential in that middle, with spin–orbit coupling in the valence edge. It is the named face's, and the interface energy is the mean of that face's and the opposite one's. The interface energy is against the bulk semiconductor and the strained contact, whose strain energy is the learned potential's, at the chemical potentials given, which are in the middle of any range that is left free, and against the pure element for any added atoms. That with no reservoir has each cell at the potentials that favour it least, of those that the two crystals allow. A relaxation has settled once its forces are under 0.12 eV/Å and the next step promises under 0.03 eV, or once they are under 0.35 eV/Å and two steps have gained under 0.03 eV.", "check_against_measurements": {"summary": "This method failed its comparison with measurements on such contacts. Against 8 published barriers of cleanly laid or reacted contacts on bare 6H-SiC, it was 0.39 eV off (root mean square), and 0.18 eV too high on average. Seven more, on oxygen-covered 3C-SiC, were 0.71 eV too low. Over all 15, the difference between two contacts was 0.51 eV off, which is worse than the 0.41 eV of predicting none, and had the right sign in only 12 of 23 pairs that differ by 0.2 eV or more. Most compounds, and interface energies, are unchecked. The calculated gaps are 0.11 to 0.14 eV under the measured ones in Hara's thesis (Kyoto University). So these values are this method's, and aren't known to be a real contact's.", "properties": {}}, "notes": ["on this polar face the barrier is rough, as the potential's slope in the semiconductor's middle is followed in a straight line to the face", "every interface is clean and at 0 K; the search lets the outer 3 to 4 Å of each crystal mix, which for a reactive metal can take up most or all of the contact, as that may be only 11 Å thick", "the search is short and can miss the lowest arrangement, and the barriers have no image lowering or band bending", "the k-mesh is shifted to leave out the zone's centre, so states at a band's very edge aren't sampled; a negative barrier means that the Fermi level lies in the band, and its size is rough", "VASP supplied the band edges' small steps from the k-mesh to the true extrema, and the spin–orbit shift", "the search could add or remove outer atoms, so the element that meets the contact needn't be the one that usually ends this face"], "caution": "Some of these results are doubtful; see the notes after them.", "electron_barrier_eV": 1.28, "hole_barrier_eV": 1.86, "hse06_band_gap_eV": 3.14, "interface_energy_J_per_m2": 0.86, "interface_energy_with_no_reservoir_J_per_m2": 1.55, "values_are": "means over the cells", "cells_without_a_result": 0, "barrier_standard_error_eV": 0.16, "barrier_standard_error_is": "from the 0.27 eV by which such a contact's cells usually scatter", "chemical_potentials_against_the_elements_eV": {"Si": -0.36, "C": -0.36, "Zr": -1.49, "Rh": -0.5}, "cells": [{"contact_face": "(100)", "contact_strains_percent": [-0.4, -4.1], "area_angstrom2": 73.7, "formula": "C81Rh53Si91Zr15", "electron_barrier_eV": 1.29, "hole_barrier_eV": 1.84, "interface_energy_J_per_m2": 1.0, "rough_electron_barrier_at_the_opposite_face_eV": 1.08, "k_mesh": [6, 2, 1], "largest_force_eV_per_angstrom": 0.078, "relaxation_settled": true, "thickest_mixed_layer_angstrom": 0.6, "contact_atoms": 68, "contact_atoms_over_3.6_angstrom_from_the_semiconductors": 46, "structure_from_the_learned_potential": {"lattice_angstrom": [[0.0, 5.327, 0.0], [-13.841, -2.664, 0.0], [6.706, -0.855, 38.575]], "species": ["Rh", "Rh", "Rh", "Rh", "Zr", "Rh", "Zr", "Zr", "Zr", "Zr", "Rh", "Rh", "Rh", "Rh", "Rh", "Rh", "Rh", "Rh", "Rh", "Si", "Si", "Si", "Si", "Si", "Si", "Si", "Si", "Si", "C", "C", "C", "C", "C", "C", "C", "C", "C", "Si", "Si", "Si", "Si", "Si", "Si", "Si", "Si", "Si", "C", "C", "C", "C", "C", "C", "C", "C", "C", "Si", "Si", "Si", "Si", "Si", "Si", "Si", "Si", "Si", "C", "C", "C", "C", "C", "C", "C", "C", "C", "Si", "Si", "Si", "Si", "Si", "Si", "Si", "Si", "Si", "C", "C", "C", "C", "C", "C", "C", "C", "C", "Si", "Si", "Si", "Si", "Si", "Si", "Si", "Si", "Si", "C", "C", "C", "C", "C", "C", "C", "C", "C", "Si", "Si", "Si", "Si", "Si", "Si", "Si", "Si", "Si", "C", "C", "C", "C", "C", "C", "C", "C", "C", "Si", "Si", "Si", "Si", "Si", "Si", "Si", "Si", "Si", "C", "C", "C", "C", "C", "C", "C", "C", "C", "Si", "Si", "Si", "Si", "Si", "Si", "Si", "Si", "Si", "C", "C", "C", "C", "C", "C", "C", "C", "C", "Si", "Si", "Si", "Si", "Si", "Si", "Si", "Si", "Si", "C", "C", "C", "C", "C", "C", "C", "C", "C", "Si", "Si", "Si", "Si", "Si", "Si", "Si", "Si", "Si", "Rh", "Rh", "Rh", "Rh", "Rh", "Rh", "Rh", "Rh", "Rh", "Si", "Zr", "Zr", "Zr", "Rh", "Zr", "Rh", "Rh", "Zr", "Rh", "Rh", "Rh", "Rh", "Rh", "Rh", "Rh", "Rh", "Rh", "Rh", "Rh", "Rh", "Zr", "Zr", "Zr", "Zr", "Zr", "Rh", "Rh", "Rh", "Rh", "Rh", "Rh", "Rh", "Rh", "Rh", "Rh", "Rh", "Rh", "Rh", "Rh", "Rh"], "cartesian_positions_angstrom": [[-8.166, -0.414, -16.078], [-13.674, -0.425, -16.075], [-5.339, 2.272, -16.065], [-2.632, -0.379, -16.05], [-10.929, -0.417, -16.109], [-10.899, 2.282, -16.046], [-2.566, 2.267, -16.068], [-13.682, 2.267, -16.049], [-8.116, 2.266, -16.041], [-5.415, -0.393, -16.037], [-12.296, -1.755, -13.764], [-9.311, -1.705, -13.76], [-1.478, 0.819, -13.747], [-4.465, 1.012, -13.741], [-6.226, 3.386, -13.725], [-7.625, 0.699, -13.696], [-3.217, 3.691, -13.696], [-0.032, 3.385, -13.672], [-10.725, 0.991, -13.663], [-5.998, -0.069, -12.328], [-7.801, 2.566, -12.313], [-1.673, 2.647, -12.301], [-13.797, 2.575, -12.297], [-12.245, 0.012, -12.258], [-9.234, 0.022, -12.236], [-10.784, 2.738, -12.222], [-4.646, 2.705, -12.216], [-3.03, 0.072, -12.213], [-6.129, -0.011, -10.428], [-7.709, 2.65, -10.422], [-13.836, 2.656, -10.412], [-1.558, 2.662, -10.41], [-12.299, -0.001, -10.387], [-9.227, -0.003, -10.374], [-10.771, 2.671, -10.364], [-4.623, 2.661, -10.362], [-3.066, 0.005, -10.36], [-0.009, 1.774, -9.787], [-7.677, -0.897, -9.79], [-6.166, 1.763, -9.779], [-1.53, 4.434, -9.761], [-12.308, 1.775, -9.751], [-9.231, 1.776, -9.748], [-4.611, -0.886, -9.746], [-3.079, 1.78, -9.737], [-10.766, -0.883, -9.737], [-0.004, 1.774, -7.896], [-7.684, -0.893, -7.899], [-6.158, 1.769, -7.892], [-1.534, 4.436, -7.881], [-12.305, 1.774, -7.875], [-9.229, 1.774, -7.874], [-4.613, 4.439, -7.872], [-3.078, 1.778, -7.866], [-10.766, -0.886, -7.866], [-6.152, 3.546, -7.244], [-7.689, 0.881, -7.244], [-1.536, 0.886, -7.24], [-13.842, 0.883, -7.24], [-12.307, -1.776, -7.239], [-9.222, -1.776, -7.24], [-4.618, 0.888, -7.236], [-3.074, 3.553, -7.233], [-10.766, 0.89, -7.231], [-1.537, 0.887, -5.352], [-12.305, -1.776, -5.352], [-13.841, 0.885, -5.352], [-9.226, -1.775, -5.353], [-10.765, 0.89, -5.348], [-6.152, 3.549, -5.355], [-7.69, 0.884, -5.355], [-3.075, 3.553, -5.348], [-4.615, 0.889, -5.35], [-13.842, -0.889, -4.719], [-10.765, -0.888, -4.721], [-12.304, 1.776, -4.72], [-7.688, -0.89, -4.72], [-9.226, 1.776, -4.721], [-4.615, 4.439, -4.721], [-6.154, 1.774, -4.72], [-1.536, 4.439, -4.72], [-3.076, 1.776, -4.72], [-13.841, -0.888, -2.836], [-10.765, -0.888, -2.836], [-12.303, 1.776, -2.836], [-7.69, -0.888, -2.836], [-9.227, 1.776, -2.836], [-4.614, 4.44, -2.836], [-6.152, 1.776, -2.836], [-1.538, 4.44, -2.836], [-3.076, 1.776, -2.836], [-12.303, 0.0, -2.205], [-9.227, 0.0, -2.205], [-10.765, 2.664, -2.205], [-6.152, 0.0, -2.205], [-7.69, 2.664, -2.205], [-3.076, 0.0, -2.205], [-4.614, 2.664, -2.205], [0.0, 0.0, -2.205], [-1.538, 2.664, -2.205], [-12.303, 0.0, -0.312], [-9.227, 0.0, -0.312], [-10.765, 2.664, -0.312], [-6.152, 0.0, -0.312], [-7.69, 2.664, -0.312], [-3.076, 0.0, -0.312], [-4.614, 2.664, -0.312], [0.0, 0.0, -0.312], [-1.538, 2.664, -0.312], [-13.841, -0.888, 0.312], [-10.765, -0.888, 0.312], [-12.303, 1.776, 0.312], [-7.69, -0.888, 0.312], [-9.227, 1.776, 0.312], [-4.614, 4.44, 0.312], [-6.152, 1.776, 0.312], [-1.538, 4.44, 0.312], [-3.076, 1.776, 0.312], [-13.841, -0.888, 2.199], [-10.765, -0.888, 2.199], [-12.303, 1.776, 2.199], [-7.69, -0.888, 2.199], [-9.227, 1.776, 2.199], [-4.614, 4.44, 2.199], [-6.152, 1.776, 2.199], [-1.538, 4.44, 2.199], [-3.076, 1.776, 2.199], [-1.538, 0.888, 2.83], [-12.303, -1.776, 2.83], [-13.841, 0.888, 2.83], [-9.227, -1.776, 2.83], [-10.765, 0.888, 2.83], [-6.152, 3.552, 2.83], [-7.69, 0.888, 2.83], [-3.076, 3.552, 2.83], [-4.614, 0.888, 2.83], [-1.538, 0.889, 4.729], [-12.304, -1.776, 4.727], [-13.837, 0.888, 4.732], [-9.228, -1.775, 4.725], [-10.765, 0.889, 4.732], [-6.15, 3.555, 4.724], [-7.692, 0.89, 4.729], [-3.071, 3.552, 4.729], [-4.615, 0.891, 4.727], [-13.84, -0.89, 5.351], [-10.766, -0.891, 5.35], [-12.3, 1.78, 5.355], [-7.69, -0.889, 5.342], [-9.229, 1.781, 5.352], [-4.61, 4.441, 5.341], [-6.155, 1.782, 5.343], [-1.532, 4.442, 5.349], [-3.077, 1.776, 5.347], [-10.766, -0.897, 7.242], [-7.688, -0.89, 7.232], [-13.84, -0.892, 7.246], [-6.159, 1.785, 7.237], [-4.606, 4.441, 7.235], [-3.084, 1.775, 7.245], [-12.299, 1.782, 7.254], [-1.528, 4.444, 7.248], [-9.23, 1.784, 7.251], [-1.538, 2.665, 7.854], [-6.15, 0.006, 7.839], [-4.626, 2.669, 7.86], [-9.229, 0.0, 7.85], [-3.068, -0.005, 7.862], [-12.299, 0.003, 7.865], [-7.696, 2.67, 7.88], [-13.83, 2.665, 7.891], [-10.764, 2.662, 7.899], [-9.23, -0.008, 9.732], [-1.546, 2.662, 9.752], [-12.297, -0.0, 9.754], [-6.157, 0.012, 9.725], [-4.645, 2.675, 9.76], [-7.708, 2.665, 9.793], [-3.072, -0.012, 9.79], [-13.828, 2.664, 9.809], [-10.766, 2.658, 9.818], [-3.085, 1.776, 10.338], [-7.681, -0.832, 10.396], [-4.633, -0.86, 10.415], [-13.827, -0.861, 10.421], [-10.753, -0.872, 10.416], [-6.186, 1.748, 10.422], [-1.507, 4.423, 10.439], [-9.212, 1.729, 10.456], [-12.29, 1.732, 10.484], [-4.579, 2.561, 12.076], [-7.586, 2.906, 12.149], [-13.757, 2.631, 12.2], [-10.663, 2.523, 12.176], [-2.845, 0.08, 12.283], [-5.706, -0.071, 12.403], [-8.408, 0.261, 12.484], [-11.128, -0.088, 12.579], [-0.076, 2.626, 12.603], [-2.373, 3.059, 12.638], [-9.716, -1.295, 14.443], [-6.95, 1.441, 14.463], [-12.507, 1.437, 14.489], [-4.149, 1.461, 14.46], [-4.283, 4.14, 14.512], [-7.009, -1.242, 14.494], [-12.502, -1.288, 14.508], [-1.388, 1.314, 14.583], [-1.468, 4.046, 14.551], [-9.783, 1.4, 14.514], [-0.04, 2.73, 16.507], [-11.122, 2.734, 16.513], [-5.592, 2.759, 16.488], [-2.84, 0.074, 16.53], [-8.362, 0.073, 16.488], [-2.83, 2.741, 16.508], [-0.033, 0.059, 16.542], [-8.36, 2.734, 16.489], [-5.599, 0.106, 16.493], [-11.122, 0.065, 16.492], [-1.438, 1.409, 18.512], [-12.496, 1.401, 18.522], [-6.983, 1.418, 18.496], [-4.21, 4.075, 18.51], [-9.74, -1.258, 18.506], [-1.431, 4.067, 18.526], [-12.497, -1.257, 18.53], [-6.972, -1.245, 18.509], [-4.214, 1.41, 18.519], [-9.736, 1.398, 18.514], [-0.055, 2.749, 20.536], [-11.116, 2.732, 20.531], [-5.592, 2.736, 20.513], [-2.815, 0.076, 20.53], [-8.359, 0.087, 20.535], [-2.824, 2.728, 20.517], [-0.043, 0.086, 20.541], [-8.355, 2.743, 20.518], [-5.596, 0.081, 20.532], [-11.126, 0.071, 20.538]]}, "structure_relaxed_in_r2scan": {"lattice_angstrom": [[0.0, 5.327, 0.0], [-13.841, -2.664, 0.0], [6.672, -0.874, 38.571]], "species": ["Rh", "Rh", "Rh", "Rh", "Zr", "Rh", "Zr", "Zr", "Zr", "Zr", "Rh", "Rh", "Rh", "Rh", "Rh", "Rh", "Rh", "Rh", "Rh", "Si", "Si", "Si", "Si", "Si", "Si", "Si", "Si", "Si", "C", "C", "C", "C", "C", "C", "C", "C", "C", "Si", "Si", "Si", "Si", "Si", "Si", "Si", "Si", "Si", "C", "C", "C", "C", "C", "C", "C", "C", "C", "Si", "Si", "Si", "Si", "Si", "Si", "Si", "Si", "Si", "C", "C", "C", "C", "C", "C", "C", "C", "C", "Si", "Si", "Si", "Si", "Si", "Si", "Si", "Si", "Si", "C", "C", "C", "C", "C", "C", "C", "C", "C", "Si", "Si", "Si", "Si", "Si", "Si", "Si", "Si", "Si", "C", "C", "C", "C", "C", "C", "C", "C", "C", "Si", "Si", "Si", "Si", "Si", "Si", "Si", "Si", "Si", "C", "C", "C", "C", "C", "C", "C", "C", "C", "Si", "Si", "Si", "Si", "Si", "Si", "Si", "Si", "Si", "C", "C", "C", "C", "C", "C", "C", "C", "C", "Si", "Si", "Si", "Si", "Si", "Si", "Si", "Si", "Si", "C", "C", "C", "C", "C", "C", "C", "C", "C", "Si", "Si", "Si", "Si", "Si", "Si", "Si", "Si", "Si", "C", "C", "C", "C", "C", "C", "C", "C", "C", "Si", "Si", "Si", "Si", "Si", "Si", "Si", "Si", "Si", "Rh", "Rh", "Rh", "Rh", "Rh", "Rh", "Rh", "Rh", "Rh", "Si", "Zr", "Zr", "Zr", "Rh", "Zr", "Rh", "Rh", "Zr", "Rh", "Rh", "Rh", "Rh", "Rh", "Rh", "Rh", "Rh", "Rh", "Rh", "Rh", "Rh", "Zr", "Zr", "Zr", "Zr", "Zr", "Rh", "Rh", "Rh", "Rh", "Rh", "Rh", "Rh", "Rh", "Rh", "Rh", "Rh", "Rh", "Rh", "Rh", "Rh"], "cartesian_positions_angstrom": [[-8.133, -0.423, -16.069], [-13.644, -0.449, -16.06], [-5.3, 2.3, -16.058], [-2.618, -0.348, -16.049], [-10.897, -0.379, -16.111], [-10.866, 2.313, -16.036], [-2.532, 2.299, -16.063], [-13.654, 2.242, -16.062], [-8.091, 2.258, -16.052], [-5.387, -0.368, -16.044], [-12.304, -1.724, -13.771], [-9.32, -1.702, -13.772], [-1.438, 0.788, -13.763], [-4.404, 1.01, -13.745], [-6.28, 3.39, -13.743], [-7.618, 0.695, -13.687], [-3.288, 3.683, -13.716], [-0.04, 3.384, -13.67], [-10.716, 1.013, -13.671], [-5.983, -0.058, -12.335], [-7.816, 2.562, -12.301], [-1.698, 2.648, -12.328], [-13.778, 2.569, -12.282], [-12.237, 0.041, -12.258], [-9.244, 0.033, -12.238], [-10.797, 2.749, -12.222], [-4.695, 2.697, -12.224], [-2.998, 0.051, -12.222], [-6.126, -0.011, -10.424], [-7.716, 2.652, -10.408], [-13.832, 2.66, -10.398], [-1.567, 2.661, -10.419], [-12.298, 0.006, -10.379], [-9.23, 0.0, -10.368], [-10.774, 2.68, -10.355], [-4.632, 2.661, -10.362], [-3.063, 0.003, -10.361], [-0.012, 1.778, -9.796], [-7.678, -0.895, -9.794], [-6.17, 1.761, -9.78], [-1.53, 4.431, -9.769], [-12.306, 1.78, -9.748], [-9.236, 1.778, -9.749], [-4.611, -0.888, -9.753], [-3.084, 1.779, -9.751], [-10.768, -0.878, -9.736], [-0.007, 1.776, -7.892], [-7.685, -0.891, -7.891], [-6.16, 1.769, -7.884], [-1.535, 4.435, -7.878], [-12.306, 1.776, -7.865], [-9.231, 1.775, -7.865], [-4.612, 4.438, -7.869], [-3.08, 1.776, -7.868], [-10.767, -0.885, -7.857], [-6.154, 3.546, -7.249], [-7.691, 0.882, -7.246], [-1.538, 0.886, -7.248], [-13.843, 0.884, -7.244], [-12.31, -1.773, -7.243], [-9.224, -1.775, -7.243], [-4.62, 0.887, -7.243], [-3.075, 3.551, -7.241], [-10.768, 0.89, -7.232], [-1.538, 0.886, -5.352], [-12.306, -1.775, -5.349], [-13.842, 0.885, -5.349], [-9.226, -1.775, -5.349], [-10.767, 0.89, -5.343], [-6.152, 3.549, -5.352], [-7.691, 0.884, -5.35], [-3.075, 3.552, -5.348], [-4.616, 0.888, -5.349], [-13.843, -0.889, -4.723], [-10.766, -0.888, -4.724], [-12.306, 1.776, -4.723], [-7.689, -0.89, -4.724], [-9.227, 1.776, -4.724], [-4.615, 4.438, -4.725], [-6.153, 1.774, -4.725], [-1.538, 4.439, -4.724], [-3.076, 1.775, -4.725], [-13.841, -0.888, -2.836], [-10.765, -0.888, -2.836], [-12.303, 1.776, -2.836], [-7.69, -0.888, -2.836], [-9.227, 1.776, -2.836], [-4.614, 4.44, -2.836], [-6.152, 1.776, -2.836], [-1.538, 4.44, -2.836], [-3.076, 1.776, -2.836], [-12.303, 0.0, -2.205], [-9.227, 0.0, -2.205], [-10.765, 2.664, -2.205], [-6.152, 0.0, -2.205], [-7.69, 2.664, -2.205], [-3.076, 0.0, -2.205], [-4.614, 2.664, -2.205], [0.0, 0.0, -2.205], [-1.538, 2.664, -2.205], [-12.303, 0.0, -0.312], [-9.227, 0.0, -0.312], [-10.765, 2.664, -0.312], [-6.152, 0.0, -0.312], [-7.69, 2.664, -0.312], [-3.076, 0.0, -0.312], [-4.614, 2.664, -0.312], [0.0, 0.0, -0.312], [-1.538, 2.664, -0.312], [-13.841, -0.888, 0.312], [-10.765, -0.888, 0.312], [-12.303, 1.776, 0.312], [-7.69, -0.888, 0.312], [-9.227, 1.776, 0.312], [-4.614, 4.44, 0.312], [-6.152, 1.776, 0.312], [-1.538, 4.44, 0.312], [-3.076, 1.776, 0.312], [-13.841, -0.888, 2.199], [-10.765, -0.888, 2.199], [-12.303, 1.776, 2.199], [-7.69, -0.888, 2.199], [-9.227, 1.776, 2.199], [-4.614, 4.44, 2.199], [-6.152, 1.776, 2.199], [-1.538, 4.44, 2.199], [-3.076, 1.776, 2.199], [-1.538, 0.888, 2.83], [-12.303, -1.776, 2.83], [-13.841, 0.888, 2.83], [-9.227, -1.776, 2.83], [-10.765, 0.888, 2.83], [-6.152, 3.552, 2.83], [-7.69, 0.888, 2.83], [-3.076, 3.552, 2.83], [-4.614, 0.888, 2.83], [-1.536, 0.889, 4.724], [-12.304, -1.775, 4.723], [-13.836, 0.888, 4.727], [-9.228, -1.775, 4.721], [-10.765, 0.888, 4.728], [-6.15, 3.552, 4.717], [-7.691, 0.889, 4.724], [-3.07, 3.553, 4.723], [-4.614, 0.888, 4.722], [-13.84, -0.889, 5.356], [-10.766, -0.89, 5.352], [-12.3, 1.781, 5.358], [-7.689, -0.89, 5.343], [-9.229, 1.779, 5.353], [-4.611, 4.438, 5.341], [-6.153, 1.779, 5.344], [-1.529, 4.442, 5.35], [-3.076, 1.776, 5.347], [-10.765, -0.892, 7.239], [-7.685, -0.89, 7.225], [-13.84, -0.889, 7.247], [-6.154, 1.781, 7.231], [-4.61, 4.434, 7.226], [-3.078, 1.775, 7.234], [-12.298, 1.784, 7.249], [-1.524, 4.442, 7.238], [-9.227, 1.78, 7.243], [-1.54, 2.668, 7.872], [-6.148, 0.003, 7.842], [-4.619, 2.661, 7.863], [-9.223, -0.001, 7.854], [-3.067, -0.008, 7.848], [-12.3, 0.008, 7.873], [-7.692, 2.667, 7.874], [-13.832, 2.666, 7.896], [-10.761, 2.663, 7.897], [-9.23, -0.017, 9.728], [-1.552, 2.665, 9.764], [-12.302, 0.013, 9.752], [-6.158, 0.006, 9.721], [-4.629, 2.661, 9.751], [-7.698, 2.657, 9.768], [-3.079, -0.028, 9.734], [-13.835, 2.671, 9.8], [-10.763, 2.664, 9.798], [-3.079, 1.742, 10.363], [-7.677, -0.848, 10.395], [-4.616, -0.878, 10.388], [-13.826, -0.857, 10.432], [-10.76, -0.873, 10.402], [-6.184, 1.748, 10.417], [-1.528, 4.446, 10.457], [-9.204, 1.731, 10.44], [-12.288, 1.752, 10.484], [-4.582, 2.53, 12.09], [-7.61, 2.942, 12.19], [-13.711, 2.67, 12.236], [-10.61, 2.462, 12.201], [-2.766, 0.218, 12.4], [-5.695, -0.143, 12.375], [-8.418, 0.32, 12.45], [-11.112, -0.158, 12.592], [-0.099, 2.664, 12.619], [-2.388, 3.163, 12.643], [-9.7, -1.328, 14.466], [-6.945, 1.427, 14.479], [-12.504, 1.435, 14.485], [-4.208, 1.428, 14.476], [-4.292, 4.108, 14.543], [-7.008, -1.241, 14.506], [-12.525, -1.275, 14.508], [-1.409, 1.329, 14.583], [-1.465, 4.052, 14.573], [-9.793, 1.362, 14.53], [-0.041, 2.728, 16.509], [-11.131, 2.723, 16.51], [-5.604, 2.749, 16.515], [-2.846, 0.068, 16.523], [-8.372, 0.064, 16.49], [-2.838, 2.732, 16.511], [-0.036, 0.056, 16.535], [-8.36, 2.719, 16.505], [-5.607, 0.099, 16.499], [-11.132, 0.052, 16.497], [-1.442, 1.406, 18.526], [-12.502, 1.393, 18.539], [-6.986, 1.4, 18.528], [-4.211, 4.068, 18.534], [-9.749, -1.261, 18.525], [-1.431, 4.069, 18.516], [-12.506, -1.263, 18.526], [-6.982, -1.258, 18.504], [-4.216, 1.402, 18.513], [-9.74, 1.4, 18.509], [-0.06, 2.736, 20.537], [-11.114, 2.736, 20.531], [-5.597, 2.726, 20.518], [-2.821, 0.075, 20.538], [-8.368, 0.071, 20.548], [-2.825, 2.728, 20.519], [-0.043, 0.074, 20.55], [-8.354, 2.73, 20.527], [-5.596, 0.07, 20.543], [-11.133, 0.077, 20.538]]}}, {"contact_face": "(110)", "contact_strains_percent": [4.4, -4.1], "area_angstrom2": 65.5, "formula": "C64Rh41Si74Zr12", "electron_barrier_eV": 1.12, "hole_barrier_eV": 2.01, "interface_energy_J_per_m2": 1.1, "rough_electron_barrier_at_the_opposite_face_eV": 1.56, "k_mesh": [6, 2, 1], "largest_force_eV_per_angstrom": 0.053, "relaxation_settled": true, "thickest_mixed_layer_angstrom": 1.8, "contact_atoms": 53, "contact_atoms_over_3.6_angstrom_from_the_semiconductors": 26, "structure_from_the_learned_potential": {"lattice_angstrom": [[0.0, 5.327, 0.0], [-12.303, 0.0, 0.0], [4.241, 2.617, 34.654]], "species": ["Rh", "Rh", "Rh", "Rh", "Rh", "Rh", "Zr", "Zr", "Zr", "Rh", "Rh", "Rh", "Si", "Rh", "Rh", "Rh", "Rh", "Rh", "Rh", "Si", "Si", "Si", "Si", "Si", "Si", "Si", "Si", "C", "C", "C", "C", "C", "C", "C", "C", "Si", "Si", "Si", "Si", "Si", "Si", "Si", "Si", "C", "C", "C", "C", "C", "C", "C", "C", "Si", "Si", "Si", "Si", "Si", "Si", "Si", "Si", "C", "C", "C", "C", "C", "C", "C", "C", "Si", "Si", "Si", "Si", "Si", "Si", "Si", "Si", "C", "C", "C", "C", "C", "C", "C", "C", "Si", "Si", "Si", "Si", "Si", "Si", "Si", "Si", "C", "C", "C", "C", "C", "C", "C", "C", "Si", "Si", "Si", "Si", "Si", "Si", "Si", "Si", "C", "C", "C", "C", "C", "C", "C", "C", "Si", "Si", "Si", "Si", "Si", "Si", "Si", "Si", "C", "C", "C", "C", "C", "C", "C", "C", "Si", "Si", "Si", "Si", "Si", "Si", "Si", "Si", "C", "C", "C", "C", "C", "C", "C", "C", "Si", "Si", "Si", "Si", "Si", "Si", "Si", "Si", "Rh", "Rh", "Rh", "Rh", "Rh", "Si", "Rh", "Rh", "Rh", "Zr", "Zr", "Zr", "Rh", "Rh", "Rh", "Rh", "Rh", "Rh", "Zr", "Zr", "Zr", "Rh", "Rh", "Rh", "Rh", "Rh", "Rh", "Rh", "Rh", "Rh", "Zr", "Zr", "Zr", "Rh", "Rh", "Rh"], "cartesian_positions_angstrom": [[-7.877, 5.241, -14.539], [-11.967, 2.829, -14.198], [-3.728, 2.844, -14.123], [-11.98, 0.162, -14.191], [-3.723, 0.18, -14.095], [-7.79, 2.701, -14.188], [-9.901, 4.125, -12.986], [-5.761, 4.169, -12.855], [-1.659, 4.166, -12.837], [-10.017, 1.481, -12.875], [-1.645, 1.55, -12.716], [-5.548, 1.522, -12.53], [-7.738, 0.932, -12.609], [-11.632, 2.756, -11.215], [-12.048, 0.108, -11.245], [-3.553, 0.273, -11.191], [-7.863, 2.726, -11.176], [-3.789, 2.942, -11.116], [-8.91, 0.049, -10.8], [-5.881, 2.075, -10.012], [-1.658, 4.554, -9.96], [-9.617, 2.005, -9.825], [-10.711, 4.345, -9.731], [-4.872, 4.492, -9.673], [-7.242, 4.389, -9.646], [-0.403, 1.642, -9.615], [-2.709, 1.712, -9.592], [-6.108, 1.797, -8.002], [-1.555, 4.429, -7.967], [-9.286, 1.81, -7.926], [-10.778, 4.432, -7.859], [-4.6, 4.445, -7.82], [-7.652, 4.425, -7.821], [-0.022, 1.741, -7.797], [-3.068, 1.759, -7.778], [-7.684, 0.919, -7.356], [-3.068, 3.552, -7.245], [-0.022, 3.542, -7.265], [-4.623, 0.896, -7.244], [-9.222, 3.562, -7.248], [-10.772, 0.886, -7.237], [-6.124, 3.537, -7.211], [-1.548, 0.848, -7.182], [-12.312, 3.552, -5.362], [-1.539, 0.867, -5.313], [-9.227, 3.556, -5.354], [-10.759, 0.886, -5.348], [-6.144, 3.541, -5.332], [-7.686, 0.907, -5.41], [-3.066, 3.555, -5.348], [-4.626, 0.892, -5.349], [-10.766, 4.438, -4.726], [-12.301, 1.772, -4.721], [-7.687, 4.452, -4.741], [-9.22, 1.779, -4.734], [-4.611, 4.441, -4.721], [-6.159, 1.773, -4.722], [-1.537, 4.428, -4.706], [-3.082, 1.774, -4.72], [-10.765, 4.44, -2.836], [-12.303, 1.776, -2.836], [-7.69, 4.44, -2.836], [-9.227, 1.776, -2.836], [-4.614, 4.44, -2.836], [-6.152, 1.776, -2.836], [-1.538, 4.44, -2.836], [-3.076, 1.776, -2.836], [-9.227, 5.327, -2.205], [-10.765, 2.664, -2.205], [-6.152, 5.327, -2.205], [-7.69, 2.664, -2.205], [-3.076, 5.327, -2.205], [-4.614, 2.664, -2.205], [0.0, 0.0, -2.205], [-1.538, 2.664, -2.205], [-9.227, 5.327, -0.312], [-10.765, 2.664, -0.312], [-6.152, 5.327, -0.312], [-7.69, 2.664, -0.312], [-3.076, 5.327, -0.312], [-4.614, 2.664, -0.312], [0.0, 0.0, -0.312], [-1.538, 2.664, -0.312], [-10.765, 4.44, 0.312], [-12.303, 1.776, 0.312], [-7.69, 4.44, 0.312], [-9.227, 1.776, 0.312], [-4.614, 4.44, 0.312], [-6.152, 1.776, 0.312], [-1.538, 4.44, 0.312], [-3.076, 1.776, 0.312], [-10.765, 4.44, 2.199], [-12.303, 1.776, 2.199], [-7.69, 4.44, 2.199], [-9.227, 1.776, 2.199], [-4.614, 4.44, 2.199], [-6.152, 1.776, 2.199], [-1.538, 4.44, 2.199], [-3.076, 1.776, 2.199], [-12.303, 3.552, 2.83], [-1.538, 0.888, 2.83], [-9.227, 3.552, 2.83], [-10.765, 0.888, 2.83], [-6.152, 3.552, 2.83], [-7.69, 0.888, 2.83], [-3.076, 3.552, 2.83], [-4.614, 0.888, 2.83], [-12.302, 3.554, 4.726], [-1.537, 0.892, 4.723], [-9.225, 3.552, 4.732], [-10.76, 0.891, 4.728], [-6.153, 3.552, 4.733], [-7.688, 0.884, 4.733], [-3.076, 3.554, 4.727], [-4.618, 0.89, 4.729], [-10.764, 4.443, 5.346], [-12.3, 1.776, 5.341], [-7.689, 4.435, 5.364], [-9.22, 1.777, 5.351], [-4.615, 4.442, 5.346], [-6.158, 1.777, 5.353], [-1.537, 4.445, 5.336], [-3.078, 1.776, 5.341], [-1.537, 4.449, 7.23], [-12.297, 1.774, 7.233], [-3.08, 1.775, 7.234], [-10.767, 4.444, 7.24], [-4.613, 4.444, 7.242], [-9.214, 1.779, 7.25], [-6.162, 1.78, 7.253], [-7.69, 4.435, 7.273], [-1.536, 2.675, 7.832], [-12.305, 5.325, 7.864], [-3.073, 5.324, 7.861], [-10.751, 2.665, 7.849], [-4.626, 2.665, 7.855], [-9.234, 5.336, 7.876], [-6.147, 5.337, 7.879], [-7.689, 2.658, 7.921], [-1.535, 2.675, 9.719], [-0.021, 5.309, 9.77], [-3.056, 5.306, 9.768], [-9.249, 5.332, 9.781], [-10.746, 2.652, 9.741], [-6.136, 5.331, 9.783], [-4.632, 2.65, 9.752], [-7.688, 2.63, 9.847], [-0.012, 1.789, 10.292], [-3.053, 1.783, 10.281], [-7.693, 4.488, 10.351], [-10.765, 4.406, 10.393], [-4.619, 4.41, 10.388], [-1.538, 4.398, 10.518], [-9.288, 1.747, 10.532], [-6.092, 1.743, 10.549], [-12.028, 0.151, 12.067], [-3.374, 0.165, 12.066], [-7.726, 2.976, 12.115], [-3.562, 2.863, 12.248], [-11.872, 2.85, 12.294], [-7.719, 0.457, 12.685], [-5.625, 1.389, 13.133], [-9.806, 1.382, 13.169], [-1.559, 1.504, 13.591], [-1.562, 4.125, 13.626], [-9.862, 4.063, 13.581], [-5.576, 4.074, 13.555], [-7.721, 2.711, 14.781], [-11.798, 0.136, 14.84], [-3.629, 0.132, 14.834], [-3.629, 2.769, 14.924], [-11.811, 2.774, 15.006], [-7.733, 0.02, 14.948], [-5.692, 1.429, 16.2], [-9.761, 1.429, 16.238], [-1.554, 1.423, 16.288], [-5.685, 4.094, 16.259], [-9.763, 4.086, 16.298], [-1.551, 4.106, 16.344], [-3.632, 2.809, 17.55], [-7.746, 2.754, 17.629], [-11.788, 2.758, 17.713], [-3.61, 0.125, 17.683], [-7.76, 0.095, 17.696], [-11.778, 0.098, 17.676], [-5.726, 4.088, 19.01], [-9.769, 4.109, 19.136], [-1.477, 4.083, 19.098], [-5.733, 1.41, 18.96], [-9.771, 1.446, 19.067], [-1.483, 1.403, 19.082]]}, "structure_relaxed_in_r2scan": {"lattice_angstrom": [[0.0, 5.327, 0.0], [-12.303, 0.0, 0.0], [4.258, 2.634, 34.641]], "species": ["Rh", "Rh", "Rh", "Rh", "Rh", "Rh", "Zr", "Zr", "Zr", "Rh", "Rh", "Rh", "Si", "Rh", "Rh", "Rh", "Rh", "Rh", "Rh", "Si", "Si", "Si", "Si", "Si", "Si", "Si", "Si", "C", "C", "C", "C", "C", "C", "C", "C", "Si", "Si", "Si", "Si", "Si", "Si", "Si", "Si", "C", "C", "C", "C", "C", "C", "C", "C", "Si", "Si", "Si", "Si", "Si", "Si", "Si", "Si", "C", "C", "C", "C", "C", "C", "C", "C", "Si", "Si", "Si", "Si", "Si", "Si", "Si", "Si", "C", "C", "C", "C", "C", "C", "C", "C", "Si", "Si", "Si", "Si", "Si", "Si", "Si", "Si", "C", "C", "C", "C", "C", "C", "C", "C", "Si", "Si", "Si", "Si", "Si", "Si", "Si", "Si", "C", "C", "C", "C", "C", "C", "C", "C", "Si", "Si", "Si", "Si", "Si", "Si", "Si", "Si", "C", "C", "C", "C", "C", "C", "C", "C", "Si", "Si", "Si", "Si", "Si", "Si", "Si", "Si", "C", "C", "C", "C", "C", "C", "C", "C", "Si", "Si", "Si", "Si", "Si", "Si", "Si", "Si", "Rh", "Rh", "Rh", "Rh", "Rh", "Si", "Rh", "Rh", "Rh", "Zr", "Zr", "Zr", "Rh", "Rh", "Rh", "Rh", "Rh", "Rh", "Zr", "Zr", "Zr", "Rh", "Rh", "Rh", "Rh", "Rh", "Rh", "Rh", "Rh", "Rh", "Zr", "Zr", "Zr", "Rh", "Rh", "Rh"], "cartesian_positions_angstrom": [[-7.928, 5.257, -14.559], [-11.976, 2.822, -14.19], [-3.743, 2.846, -14.117], [-11.986, 0.157, -14.166], [-3.742, 0.179, -14.067], [-7.81, 2.719, -14.218], [-9.919, 4.112, -13.029], [-5.785, 4.181, -12.894], [-1.669, 4.148, -12.826], [-10.014, 1.477, -12.88], [-1.651, 1.53, -12.734], [-5.531, 1.571, -12.489], [-7.696, 0.97, -12.658], [-11.59, 2.775, -11.188], [-12.03, 0.124, -11.246], [-3.552, 0.281, -11.194], [-7.931, 2.682, -11.164], [-3.769, 2.967, -11.107], [-8.874, 0.004, -10.871], [-5.9, 2.12, -9.992], [-1.658, 4.629, -9.954], [-9.63, 1.913, -9.826], [-10.693, 4.384, -9.742], [-4.874, 4.489, -9.679], [-7.254, 4.344, -9.651], [-0.368, 1.64, -9.611], [-2.72, 1.711, -9.597], [-6.107, 1.802, -7.995], [-1.552, 4.442, -7.966], [-9.293, 1.8, -7.926], [-10.769, 4.431, -7.87], [-4.603, 4.453, -7.819], [-7.653, 4.423, -7.822], [-0.022, 1.744, -7.789], [-3.065, 1.768, -7.78], [-7.684, 0.915, -7.356], [-3.068, 3.562, -7.251], [-0.02, 3.546, -7.272], [-4.621, 0.9, -7.244], [-9.222, 3.556, -7.25], [-10.774, 0.883, -7.229], [-6.124, 3.545, -7.206], [-1.549, 0.859, -7.177], [-12.312, 3.554, -5.362], [-1.541, 0.867, -5.309], [-9.228, 3.554, -5.353], [-10.76, 0.883, -5.341], [-6.142, 3.541, -5.326], [-7.686, 0.905, -5.405], [-3.065, 3.556, -5.348], [-4.625, 0.892, -5.344], [-10.766, 4.436, -4.727], [-12.302, 1.773, -4.725], [-7.687, 4.45, -4.743], [-9.219, 1.777, -4.735], [-4.608, 4.441, -4.724], [-6.157, 1.773, -4.724], [-1.538, 4.429, -4.709], [-3.083, 1.776, -4.723], [-10.765, 4.44, -2.836], [-12.303, 1.776, -2.836], [-7.69, 4.44, -2.836], [-9.227, 1.776, -2.836], [-4.614, 4.44, -2.836], [-6.152, 1.776, -2.836], [-1.538, 4.44, -2.836], [-3.076, 1.776, -2.836], [-9.227, 5.327, -2.205], [-10.765, 2.664, -2.205], [-6.152, 5.327, -2.205], [-7.69, 2.664, -2.205], [-3.076, 5.327, -2.205], [-4.614, 2.664, -2.205], [0.0, 0.0, -2.205], [-1.538, 2.664, -2.205], [-9.227, 5.327, -0.312], [-10.765, 2.664, -0.312], [-6.152, 5.327, -0.312], [-7.69, 2.664, -0.312], [-3.076, 5.327, -0.312], [-4.614, 2.664, -0.312], [0.0, 0.0, -0.312], [-1.538, 2.664, -0.312], [-10.765, 4.44, 0.312], [-12.303, 1.776, 0.312], [-7.69, 4.44, 0.312], [-9.227, 1.776, 0.312], [-4.614, 4.44, 0.312], [-6.152, 1.776, 0.312], [-1.538, 4.44, 0.312], [-3.076, 1.776, 0.312], [-10.765, 4.44, 2.199], [-12.303, 1.776, 2.199], [-7.69, 4.44, 2.199], [-9.227, 1.776, 2.199], [-4.614, 4.44, 2.199], [-6.152, 1.776, 2.199], [-1.538, 4.44, 2.199], [-3.076, 1.776, 2.199], [-12.303, 3.552, 2.83], [-1.538, 0.888, 2.83], [-9.227, 3.552, 2.83], [-10.765, 0.888, 2.83], [-6.152, 3.552, 2.83], [-7.69, 0.888, 2.83], [-3.076, 3.552, 2.83], [-4.614, 0.888, 2.83], [-12.302, 3.552, 4.725], [-1.537, 0.89, 4.722], [-9.225, 3.549, 4.729], [-10.76, 0.888, 4.726], [-6.152, 3.549, 4.73], [-7.687, 0.882, 4.732], [-3.076, 3.552, 4.726], [-4.617, 0.887, 4.728], [-10.763, 4.44, 5.347], [-12.298, 1.774, 5.34], [-7.689, 4.433, 5.363], [-9.22, 1.774, 5.353], [-4.615, 4.438, 5.349], [-6.155, 1.775, 5.356], [-1.536, 4.443, 5.338], [-3.079, 1.774, 5.341], [-1.535, 4.445, 7.229], [-12.296, 1.774, 7.228], [-3.078, 1.774, 7.231], [-10.765, 4.439, 7.238], [-4.612, 4.438, 7.242], [-9.216, 1.773, 7.248], [-6.156, 1.774, 7.255], [-7.689, 4.43, 7.263], [-1.533, 2.67, 7.832], [-12.302, 5.324, 7.861], [-3.073, 5.322, 7.857], [-10.752, 2.662, 7.854], [-4.618, 2.662, 7.862], [-9.23, 5.328, 7.883], [-6.149, 5.328, 7.885], [-7.688, 2.653, 7.917], [-1.53, 2.65, 9.715], [-0.016, 5.294, 9.758], [-3.055, 5.288, 9.752], [-9.244, 5.318, 9.778], [-10.747, 2.637, 9.748], [-6.14, 5.317, 9.781], [-4.621, 2.634, 9.769], [-7.685, 2.612, 9.824], [-0.011, 1.766, 10.297], [-3.04, 1.753, 10.285], [-7.694, 4.466, 10.362], [-10.764, 4.399, 10.408], [-4.618, 4.41, 10.398], [-1.535, 4.382, 10.512], [-9.281, 1.738, 10.526], [-6.099, 1.734, 10.543], [-12.026, 0.163, 12.098], [-3.37, 0.174, 12.088], [-7.733, 2.947, 12.104], [-3.615, 2.89, 12.208], [-11.859, 2.881, 12.272], [-7.73, 0.481, 12.67], [-5.617, 1.378, 13.127], [-9.828, 1.386, 13.177], [-1.559, 1.505, 13.567], [-1.566, 4.121, 13.609], [-9.838, 4.069, 13.618], [-5.622, 4.069, 13.591], [-7.736, 2.734, 14.788], [-11.8, 0.135, 14.842], [-3.639, 0.131, 14.813], [-3.623, 2.777, 14.881], [-11.819, 2.78, 14.971], [-7.733, 0.059, 14.934], [-5.672, 1.45, 16.208], [-9.777, 1.445, 16.261], [-1.566, 1.432, 16.28], [-5.698, 4.114, 16.243], [-9.763, 4.105, 16.286], [-1.557, 4.111, 16.322], [-3.631, 2.826, 17.529], [-7.756, 2.771, 17.62], [-11.795, 2.772, 17.697], [-3.618, 0.134, 17.642], [-7.764, 0.105, 17.679], [-11.788, 0.111, 17.653], [-5.739, 4.105, 19.004], [-9.77, 4.119, 19.135], [-1.469, 4.101, 19.095], [-5.74, 1.428, 18.932], [-9.774, 1.457, 19.062], [-1.491, 1.428, 19.078]]}}, {"contact_face": "(111)", "contact_strains_percent": [-4.1, -4.1], "area_angstrom2": 24.6, "formula": "C27Rh17Si30Zr6", "electron_barrier_eV": 1.41, "hole_barrier_eV": 1.73, "interface_energy_J_per_m2": 0.48, "rough_electron_barrier_at_the_opposite_face_eV": 1.67, "k_mesh": [6, 6, 1], "largest_force_eV_per_angstrom": 0.082, "relaxation_settled": true, "thickest_mixed_layer_angstrom": 0.3, "contact_atoms": 23, "contact_atoms_over_3.6_angstrom_from_the_semiconductors": 12, "structure_from_the_learned_potential": {"lattice_angstrom": [[0.0, 5.327, 0.0], [-4.614, -2.664, 0.0], [0.178, 0.193, 38.192]], "species": ["Zr", "Rh", "Rh", "Rh", "Rh", "Rh", "Rh", "Zr", "Si", "Si", "C", "C", "C", "Si", "Si", "Si", "C", "C", "C", "Si", "Si", "Si", "C", "C", "C", "Si", "Si", "Si", "C", "C", "C", "Si", "Si", "Si", "C", "C", "C", "Si", "Si", "Si", "C", "C", "C", "Si", "Si", "Si", "C", "C", "C", "Si", "Si", "Si", "C", "C", "C", "Si", "Si", "Si", "C", "C", "C", "Si", "Si", "Si", "Zr", "Rh", "Rh", "Si", "Rh", "Rh", "Rh", "Zr", "Zr", "Rh", "Rh", "Rh", "Zr", "Rh", "Rh", "Rh"], "cartesian_positions_angstrom": [[-1.543, 2.658, -16.288], [-3.833, 1.301, -16.11], [-1.571, -0.007, -16.106], [-3.834, -1.311, -16.106], [-0.758, 4.003, -13.852], [-3.094, 2.664, -13.851], [-0.764, 1.309, -13.846], [-3.075, -0.006, -12.972], [-1.54, 2.661, -12.179], [-4.614, 2.656, -12.158], [-3.077, -0.003, -10.488], [-1.54, 2.661, -10.345], [-4.615, 2.661, -10.335], [-3.075, 1.724, -9.767], [-1.584, -0.868, -9.768], [-4.574, -0.863, -9.769], [-3.076, 1.767, -7.878], [-1.545, -0.887, -7.878], [-4.609, -0.886, -7.879], [-1.536, 0.887, -7.242], [-4.616, 0.887, -7.242], [-3.076, 3.547, -7.242], [-1.537, 0.888, -5.35], [-3.076, -1.778, -5.35], [-4.615, 0.888, -5.35], [-4.614, -0.889, -4.724], [-1.538, 4.439, -4.724], [-3.076, 1.775, -4.724], [-4.614, -0.888, -2.836], [-1.538, 4.44, -2.836], [-3.076, 1.776, -2.836], [-3.076, 0.0, -2.205], [0.0, 0.0, -2.205], [-1.538, 2.664, -2.205], [-3.076, 0.0, -0.312], [0.0, 0.0, -0.312], [-1.538, 2.664, -0.312], [-4.614, -0.888, 0.312], [-1.538, 4.44, 0.312], [-3.076, 1.776, 0.312], [-4.614, -0.888, 2.199], [-1.538, 4.44, 2.199], [-3.076, 1.776, 2.199], [-1.538, 0.888, 2.83], [-3.076, -1.776, 2.83], [-4.614, 0.888, 2.83], [-1.54, 0.891, 4.727], [-3.072, -1.772, 4.727], [-4.614, 0.885, 4.727], [-4.613, -0.895, 5.351], [-1.53, 4.445, 5.351], [-3.083, 1.781, 5.348], [-3.09, 1.785, 7.238], [-4.612, -0.899, 7.243], [-1.524, 4.448, 7.245], [-1.539, 2.663, 7.841], [-3.073, 0.004, 7.846], [-4.614, 2.668, 7.924], [-1.548, 2.659, 9.701], [-3.072, 0.006, 9.71], [-0.011, 0.01, 9.917], [-3.02, 1.744, 10.393], [-0.004, 1.886, 10.422], [-1.612, 4.378, 10.437], [-4.49, 2.709, 12.66], [-4.616, -0.037, 12.703], [-2.194, -1.175, 12.714], [-2.309, 1.247, 12.87], [-3.656, 1.528, 14.942], [-1.343, 0.199, 15.02], [-3.671, -1.153, 15.046], [-1.358, 2.876, 15.144], [-2.903, 0.187, 17.341], [-2.911, 2.851, 17.383], [-0.586, 4.192, 17.388], [-0.594, 1.512, 17.402], [-4.441, -2.473, 19.801], [-4.43, 0.189, 19.677], [-2.139, 1.512, 19.674], [-2.137, -1.136, 19.675]]}, "structure_relaxed_in_r2scan": {"lattice_angstrom": [[0.0, 5.327, 0.0], [-4.614, -2.664, 0.0], [0.169, 0.209, 38.18]], "species": ["Zr", "Rh", "Rh", "Rh", "Rh", "Rh", "Rh", "Zr", "Si", "Si", "C", "C", "C", "Si", "Si", "Si", "C", "C", "C", "Si", "Si", "Si", "C", "C", "C", "Si", "Si", "Si", "C", "C", "C", "Si", "Si", "Si", "C", "C", "C", "Si", "Si", "Si", "C", "C", "C", "Si", "Si", "Si", "C", "C", "C", "Si", "Si", "Si", "C", "C", "C", "Si", "Si", "Si", "C", "C", "C", "Si", "Si", "Si", "Zr", "Rh", "Rh", "Si", "Rh", "Rh", "Rh", "Zr", "Zr", "Rh", "Rh", "Rh", "Zr", "Rh", "Rh", "Rh"], "cartesian_positions_angstrom": [[-1.543, 2.653, -16.261], [-3.831, 1.292, -16.104], [-1.58, -0.007, -16.101], [-3.832, -1.309, -16.109], [-0.76, 4.01, -13.85], [-3.091, 2.662, -13.85], [-0.762, 1.318, -13.849], [-3.075, 0.0, -12.99], [-1.538, 2.664, -12.17], [-4.613, 2.662, -12.136], [-3.076, -0.001, -10.492], [-1.538, 2.663, -10.336], [-4.614, 2.663, -10.316], [-3.073, 1.731, -9.769], [-1.578, -0.869, -9.769], [-4.578, -0.864, -9.769], [-3.076, 1.767, -7.874], [-1.546, -0.885, -7.874], [-4.608, -0.884, -7.874], [-1.537, 0.888, -7.245], [-4.616, 0.888, -7.245], [-3.076, 3.549, -7.245], [-1.538, 0.888, -5.348], [-3.076, -1.777, -5.348], [-4.615, 0.888, -5.348], [-4.614, -0.889, -4.726], [-1.538, 4.439, -4.726], [-3.077, 1.776, -4.726], [-4.614, -0.888, -2.836], [-1.538, 4.44, -2.836], [-3.076, 1.776, -2.836], [-3.076, 0.0, -2.205], [0.0, 0.0, -2.205], [-1.538, 2.664, -2.205], [-3.076, 0.0, -0.312], [0.0, 0.0, -0.312], [-1.538, 2.664, -0.312], [-4.614, -0.888, 0.312], [-1.538, 4.44, 0.312], [-3.076, 1.776, 0.312], [-4.614, -0.888, 2.199], [-1.538, 4.44, 2.199], [-3.076, 1.776, 2.199], [-1.538, 0.888, 2.83], [-3.076, -1.776, 2.83], [-4.614, 0.888, 2.83], [-1.538, 0.89, 4.727], [-3.069, -1.774, 4.726], [-4.611, 0.884, 4.726], [-4.609, -0.896, 5.35], [-1.527, 4.444, 5.35], [-3.08, 1.78, 5.349], [-3.08, 1.782, 7.239], [-4.606, -0.9, 7.24], [-1.52, 4.445, 7.243], [-1.53, 2.661, 7.846], [-3.067, 0.0, 7.848], [-4.607, 2.665, 7.92], [-1.525, 2.653, 9.704], [-3.054, 0.005, 9.709], [0.006, 0.005, 9.914], [-2.998, 1.742, 10.385], [0.02, 1.88, 10.436], [-1.605, 4.372, 10.443], [-4.511, 2.69, 12.599], [-4.644, -0.034, 12.727], [-2.238, -1.16, 12.722], [-2.299, 1.277, 12.877], [-3.69, 1.498, 14.909], [-1.371, 0.181, 14.988], [-3.69, -1.172, 15.025], [-1.384, 2.864, 15.173], [-2.916, 0.19, 17.33], [-2.925, 2.856, 17.387], [-0.597, 4.201, 17.374], [-0.6, 1.51, 17.399], [-4.45, -2.468, 19.827], [-4.439, 0.197, 19.667], [-2.147, 1.525, 19.66], [-2.146, -1.123, 19.675]]}}], "notes_on_the_results": {"notes": ["in 1 of its 3 cells the two crystals have mixed, so the interface isn't abrupt: the barrier there is that of the mixed layer found, and not of the contact's own crystal and face, and the interface energy includes the heat of that reaction, as far as this thin cell and short search let it go", "the search could add or remove atoms at the chemical potentials given, as if from a reservoir, and the interface energy includes what that gained; had the two crystals been their only source, with pure elements left over, the same cells would give 1.55 J/m², or less if those elements reacted in turn"]}, "run_times": ["structure search with the learned potential PET-MAD, 3 runs (80 to 240 atoms): 442 to 1,429 s each on 16 vCPUs (AMD EPYC).", "r²SCAN relaxation in our DFT code, 3 runs (80 to 240 atoms): 71 to 992 s each on 16 vCPUs (AMD EPYC).", "r²SCAN single point in our DFT code (240 atoms): 1,171 s on 16 vCPUs (AMD EPYC).", "r²SCAN single point in our DFT code, 2 runs (80 to 191 atoms): 69 to 228 s each on 16 vCPUs (AMD EPYC)."]}